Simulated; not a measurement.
{"formula": "AgMn4O8", "space_group": "I4/m", "property": "magnetic moments under pressure", "method": {"name": "r²SCAN+U (U = 1.7 eV on Mn), from cells of slightly less and more volume with the shape and atoms relaxed, at 0 K", "program": "dft", "known_error": "In our tests of r²SCAN on three strongly magnetic metals, the net moment's fall with pressure was within 12% of the measured one in two of them, but three times too small in YFe₂, and in 29 crystals whose d ln m/d ln V was 1 or more, another meta-GGA found no magnetic order in half, and typically differed by a factor of two in the rest."}, "notes": ["The remaining notes are on the crystal's structure and ground state.", "r²SCAN+U can choose the wrong magnetic order, or give one to a crystal that really has none."], "caution": "The crystal's structure or ground state is in some doubt; see the notes after the results.", "values": {"log_moment_slope_with_log_volume": 0.51, "hydrostatic_bulk_modulus_GPa": 163}, "structure": {"cell": {"a": 9.719, "c": 2.928}, "sites": [["Ag", "2a", 0, 0, 0], ["Mn", "8h", 0.1681, 0.3514, 0], ["O", "8h", 0.1519, 0.802, 0], ["O", "8h", 0.1635, 0.5449, 0]], "relaxed_in": "r²SCAN+U (U = 1.7 eV on Mn)", "starting_structure": "a calculated one from the Open Quantum Materials Database"}, "ground_state": {"method": "r²SCAN+U", "program": "dft", "energy_above_hull_meV_per_atom": 0, "magnetic_order": "ferromagnetic"}, "notes_on_the_results": {"notes": ["With 2% less and more volume (steps of 0.02 in ln V), and the shape and atoms relaxed, in the same magnetic order, the pressure changes by +3.42 and −3.10 GPa, which is a bulk modulus of 163 GPa. Each 1% of volume changes a by 0.38% and c by 0.24%.", "The integral of the spin density's size, which is 1.12 μB per atom, changes by −1.00% when squeezed and by +1.05% when stretched, so d ln m/d ln V is 0.51. The net moment doesn't change.", "The remaining notes are on the crystal's structure and ground state.", "The crystal comes out as a metal with its U, which suits insulators: a U favours moments, and an order of charges or orbitals that would open a gap can be missed."]}, "run_times": {"this_property": ["r²SCAN+U relaxation in a fixed cell, 7 runs (13 atoms, 625 k-points, spin-polarised): from 23 s (3 steps) to 38 s (4 steps) on 16 vCPUs (AMD EPYC), summing to 3.3 min."]}}